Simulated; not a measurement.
{"formula": "Mg2TaAlB8", "space_group": "P6/mmm", "property": "orbital make-up of the electronic states", "method": {"name": "r²SCAN, with Löwdin's projections of the states", "program": "our DFT code", "known_error": "In our tests on 61 crystals, our DFT code and VASP agreed within 0.05 eV on a centre and 1 point on a share nine times in ten, but another choice of orbitals often changes a share by 10 to 60% of itself, and typically moves a centre by 0.1 eV, or by 0.3 for an early metal's d and 0.7 for a metal's p."}, "notes": ["Our DFT code projects the states on free atoms' orbitals, made orthogonal by Löwdin's method, and our own script averages over energy, so counts and shares are approximate.", "A shell's centre is the mean energy of the middle 80% of its filled states, over all its element's atoms, and its marks are the means around their 10% and 90% points. Its count includes its share of the bonds, so a formally empty shell has one too.", "Energies are from the Fermi level, and states are counted down to −17 eV. A shell may have gaps between its marks, so its centre is a mean and needn't be a level. Weight in a distant band can pull a mark far out, and the centre too.", "Densities of states are of both spins, and are converged to about 5%, except beside narrow peaks and in dips. Those at the Fermi level are averaged over about 0.1 eV, so beside a steep edge they take in its tail.", "The rest of the states lies in shells that aren't named, such as most elements' outer s, or in no orbital, as between the atoms. Most metals' empty p shells aren't projected on, so their neighbours' counts and shares take in part of that weight.", "These states are calculated without spin–orbit coupling, which would split Ta 5d."], "structure": {"cell": {"a": 3.034, "c": 13.741}, "sites": [["Mg", "2e", 0, 0, 0.2567], ["Ta", "1a", 0, 0, 0], ["Al", "1b", 0, 0, 0.5], ["B", "4h", "1/3", "2/3", 0.124], ["B", "4h", "1/3", "2/3", 0.3854]], "relaxed_in": "r²SCAN", "starting_structure": "a calculated one, made by putting other elements into a structure from the Materials Project or the Crystallography Open Database and relaxing it with the learned potential PET-OMat"}, "values": {"filled_shells": {"Ta 5d": {"electrons_per_atom": 3.8, "centre_eV": -4.49, "lower_mark_eV": -9.8, "upper_mark_eV": -1.1}, "Al 3p": {"electrons_per_atom": 1.4, "centre_eV": -8.33, "lower_mark_eV": -13.3, "upper_mark_eV": -2.3}, "B 2p": {"electrons_per_atom": 2.8, "centre_eV": -5.05, "lower_mark_eV": -10.1, "upper_mark_eV": -1.6}}, "states_at_the_fermi_level_per_eV_per_atom": 0.16, "mean_states_per_eV_per_atom_in_ranges_from_the_fermi_level": {"−1.5 to 0 eV": 0.15, "−0.3 to 0 eV": 0.17, "0 to 0.3 eV": 0.14, "0 to 1.5 eV": 0.14}, "shares_at_the_fermi_level_percent": {"B 2p": 48, "Ta 5d": 34, "Al 3p": 3, "the rest": 15}, "states_at_the_fermi_level_per_eV_per_atom_of_its_element": {"Ta 5d": 0.67, "Al 3p": 0.052, "B 2p": 0.12}}, "ground_state": {"method": "r²SCAN", "program": "our DFT code", "energy_above_hull_meV_per_atom": 15, "magnetic_order": "none"}, "notes_on_the_results": {"notes": ["Within 1.5 eV of the Fermi level the density of states, per eV and atom and averaged over about 0.1 eV, is highest (0.22) at −1.35 eV. Within 1.5 eV of the Fermi level it is lowest (0.078) at the upper end of that range."]}, "run_times": {"this_property": ["Our DFT code, r²SCAN single point with density of states (12 atoms, 507 k-points, 3,125-point k-mesh for the density of states): 10 s on 16 vCPUs (Intel Xeon)."]}}